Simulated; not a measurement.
{"formula": "CsNaNiH6", "space_group": "P312", "property": "relaxed structure and formation energy", "method": {"name": "r²SCAN", "program": "dft", "known_error": "On compounds other than oxides and halides in our tests, it missed measured formation enthalpies by 0.06 eV per atom and volumes by 1.6% on average. Its competing phases and elements may have used any of our builds. Put on one zero, their energies agreed within 0.13 meV per atom in nine of ten, but about one magnetic run in fifty ended in another state."}, "notes": ["A learned potential took the relaxation's first steps, and DFT finished it. No distortion of lower symmetry was looked for, except any that an order of spins or orbitals brings, so the crystal may be unstable against one.", "The hull is built from a list of measured and predicted phases of these elements, in the same method. Most of those were relaxed by a learned potential and then loosely by DFT, which in a few left the potential's cell as it was.", "In our tests the cohesive energies of 22 transition metals missed by 0.4 eV per atom on average, and a compound carries its elements' errors in proportion.", "The formation energy leaves out zero-point energy, which matters with so much hydrogen.", "Our list of phases has no other structure of this formula, so none was compared.", "The gap in r²SCAN is typically 20 to 30% too narrow, by our tests."], "structure": {"cell": {"a": 5.268, "c": 5.848}, "sites": [["Cs", "1a", 0, 0, 0], ["Na", "1d", "1/3", "2/3", 0.5], ["Ni", "1f", "2/3", "1/3", 0.5], ["H", "6l", 0.4398, 0.1053, 0.6515]], "relaxed_in": "r²SCAN", "before_relaxation": {"source": "a calculated one from the Alexandria database", "space_group": "P312", "cell": {"a": 5.316, "c": 5.84}, "sites": [["Cs", "1a", 0, 0, 0], ["Na", "1d", "1/3", "2/3", 0.5], ["Ni", "1f", "2/3", "1/3", 0.5], ["H", "6l", 0.4411, 0.1053, 0.6551]]}}, "values": {"formation_energy_eV_per_atom": -0.196, "energy_above_hull_meV_per_atom": 63, "cohesive_energy_eV_per_atom": 2.47, "band_gap_eV": 4.03, "gap_is_direct": false, "least_direct_gap_eV": 4.13, "density_g_per_cm3": 2.61, "volume_Å3_per_atom": 15.61, "magnetic_order": "none", "dimensions_of_bonding": 3, "is_polar": false, "nearest_neighbours_Å": {"Ni–H": 1.49, "Na–H": 2.27, "Cs–H": 2.92}, "neighbours": {"Cs": "6 H at 2.92 Å", "Na": "6 H at 2.27 Å", "Ni": "6 H at 1.49 Å [NiH₆ octahedron]", "H": "1 Ni at 1.49 Å, 1 Na at 2.27 Å and 1 Cs at 2.92 Å"}, "shortest_distances_of_other_pairs_Å": {"Na–Ni": 3.04}, "lowest_mixture_of_other_formulas": [{"formula": "Cs2NiH6", "space_group": "Fm-3m", "share_of_atoms": 0.5, "formation_energy_eV_per_atom": -0.269, "structure_is_by_analogy": true}, {"formula": "Na2NiH6", "space_group": "Fm-3m", "share_of_atoms": 0.5, "formation_energy_eV_per_atom": -0.247, "structure_is_by_analogy": true}], "energy_above_that_mixture_meV_per_atom": 63}, "notes_on_the_results": {"notes": ["Through its 6 H, Na shares edges with 3 Ni. Through its 6 H, Ni shares edges with 3 Na. That count leaves out Cs.", "The formation energy is relative to bcc Cs, bcc Na, ferromagnetic fcc Ni and H₂ molecules.", "No moments survive from a start with parallel spins.", "The band gap is indirect, from a point near k = (0, 0, 0.26) to L. The least direct gap lies at L. Here k is in the reciprocal axes of the conventional cell."]}, "run_times": {"relaxation_and_ground_state": ["The learned potential PET-OMat, first guess at the structure, which DFT may not use (9 atoms): 7 s on 4 vCPUs (AMD EPYC).", "r²SCAN single point, 2 runs (9 atoms): 14 s (81 k-points, spin-polarised) and 16 s (7×7×7 k-mesh) on 4 vCPUs (Intel Xeon).", "r²SCAN relaxation (9 atoms, 81 k-points, 5 steps): 16 s on 4 vCPUs (Intel Xeon).", "r²SCAN single point with band energies, 3 runs (9 atoms, 81 k-points): from 6 s (bands at 21 k-points) to 15 s (bands at 37 k-points) on 4 vCPUs (Intel Xeon), summing to 30 s.", "Together these used 5.5 vCPU-minutes."]}}